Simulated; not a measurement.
{"formula": "Ca5Ga2Sb", "space_group": "I4/mcm", "property": "Mössbauer parameters", "of": {"nucleus": "121Sb"}, "method": {"name": "r²SCAN", "program": "dft", "known_error": "In our tests its isomer shifts missed 16 measured ones by 0.5 mm/s on average, and its quadrupole couplings missed 83 measured ones of various elements, three of them Sb's, by 10% in the median."}, "notes": ["The parameters are for atoms at rest. Velocities are for the γ ray of 37.13 keV. The coupling is eQVzz, for the ground level's tabulated quadrupole moment Q of −543 mb (Stone, IAEA, INDC(NDS)-0833, 2021).", "The hyperfine field rests on the calculated magnetic order, leaves out its orbital and dipolar parts, and isn't given as a value. At Sb in Pd₂MnSb it was 15% too large (Phys. Rev. C 13, OSTI 7362589).", "The isomer shift is against InSb, from the density at the nucleus by a straight line that is fitted to the measured shifts of 16 sites. In our tests that line put InSb itself at +0.47 mm/s, and not at zero. How well it ranks similar crystals hasn't been tested.", "Spin–orbit coupling is left out, which can move the gradients at and beside Sb. In our tests it moved some heavy elements' by next to nothing, and Bi's in Bi₂Se₃ by over half.", "The gradients are those of the magnetic state, whose order, uneven filling of the orbitals or slight distortion can give a site a gradient or an asymmetry that the structure's symmetry forbids."], "caution": "Some of these results are doubtful; see the notes after them.", "structure": {"cell": {"a": 8.065, "c": 14.413}, "sites": [["Ca", "4c", 0, 0, 0], ["Ca", "16l", 0.1753, 0.6753, 0.1379], ["Ga", "8h", 0.3872, 0.8872, 0], ["Sb", "4a", 0, 0, 0.25]], "relaxed_in": "r²SCAN", "starting_structure": "a calculated one from the Alexandria database"}, "values": {"sites": {"Sb": {"isomer_shift_mm_per_s": 1.21, "quadrupole_coupling_mm_per_s": 0.44, "contact_hyperfine_field_T": null}}}, "ground_state": {"method": "r²SCAN", "program": "dft", "energy_above_hull_meV_per_atom": 10, "magnetic_order": "ferromagnetic", "kind_of_order_is_decided_in_this_method": false}, "notes_on_the_results": {"notes": ["At Sb, a coarser mesh of k-points changes the quadrupole coupling by 0.39 mm/s.", "So its gradient, in 10²¹ V/m², isn't given as a value: Vzz = −1.01 along c (towards a neighbouring Ca) and η = 0.", "At Sb the calculation gives a contact hyperfine field of +12.1 T, counted as positive along the crystal's net spin moment.", "By Löwdin's projections, Sb's valence shell holds 1.60 s and 4.23 p electrons, of which the p orbital along the axis of Vzz holds 1.40 electrons, and the two across it 1.41 each on average. These counts move charge from anions to cations, so they compare only between sites with like neighbours, and to about 0.03 electron. In our tests an imbalance of under 0.2 electron followed the gradient poorly. In a few test crystals an s electron was worth about −19 mm/s of shift, and a p electron +1.", "The remaining notes are on the crystal's structure and ground state.", "The magnetic order is undecided, since the lowest states are too close to rank with confidence. DFT often gives a metal weak moments that the real one lacks, so this one's may not be real."]}, "run_times": {"this_property": ["r²SCAN single point with electric field gradients, 2 runs (16 atoms, spin-polarised): 62 s (200 k-points) and 81 s (432 k-points) on 16 vCPUs (AMD EPYC).", "r²SCAN single point, 2 runs (16 atoms, 200 k-points, spin-polarised): 73 to 94 s each on 16 vCPUs (AMD EPYC).", "Together these used 83 vCPU-minutes."]}}